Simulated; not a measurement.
{"formula": "K2Co3(SO4)3(OH)2·2H2O", "space_group": "Cmc2_1", "property": "effective masses", "method": {"name": "r²SCAN+U without spin–orbit coupling or phonons, as the bare bands' conductivity masses, averaged over each edge's carriers at 300 K", "program": "The DFT code and BoltzTraP2 26.3.1"}, "notes": ["A carrier's mass is the harmonic mean over directions.", "The distance to the next band is the least at one k-point, among the states within 0.1 eV of the edge.", "A density-of-states mass is that of one band with both spins which would hold as many carriers.", "The moments are held in their order, which a real crystal may have lost at 300 K. Another order, even of nearly the same energy, can halve or double a heavy mass.", "Values are capped at 50 mₑ. A heavier mass is only rough, and the interpolation's noise can make it far too light.", "These masses can depend strongly on the U, and with the same U two codes differed by a quarter in one of our tests. Real carriers in such a crystal may hop as small polarons, which are left out.", "Coordinates of k are in the reciprocal axes of the conventional cell.", "The remaining notes are on the crystal's structure and ground state.", "In our tests on oxides, the gap in r²SCAN with a U missed measured ones by 0.5 eV on average, and was about as often too wide as too narrow.", "r²SCAN+U can choose the wrong magnetic order, or give one to a crystal that really has none."], "caution": "Some of these results are doubtful; see the notes after them.", "structure": {"cell": {"a": 17.808, "b": 7.582, "c": 9.752}, "sites": [["K", "8b", 0.1928, 0.0462, 0], ["Co", "4a", 0, 0.1976, 0.2626], ["Co", "8b", 0.0862, 0.4663, 0.5472], ["H", "4a", 0, 0.2024, 0.5126], ["H", "4a", 0, 0.4718, 0.7623], ["H", "8b", 0.0868, 0.1734, 0.7061], ["H", "8b", 0.1662, 0.2626, 0.7118], ["S", "4a", 0, 0.1822, 0.9419], ["S", "8b", 0.1755, 0.3031, 0.2751], ["O", "4a", 0, 0.0625, 0.0619], ["O", "4a", 0, 0.0782, 0.8125], ["O", "4a", 0, 0.312, 0.4614], ["O", "4a", 0, 0.4528, 0.1826], ["O", "8b", 0.0682, 0.2932, 0.942], ["O", "8b", 0.1168, 0.1628, 0.2684], ["O", "8b", 0.1239, 0.2353, 0.6506], ["O", "8b", 0.1598, 0.4264, 0.3882], ["O", "8b", 0.1778, 0.3985, 0.142], ["O", "8b", 0.2485, 0.2177, 0.2995]], "relaxed_in": "r²SCAN+U (U = 2.3 eV on Co)", "starting_structure": "a measured one from the Crystallography Open Database"}, "values": {"electron_mass_mₑ": "over 50", "electron_masses_by_direction_mₑ": {"along c": "over 50", "along b": "over 50", "along a": "over 50"}, "electron_density_of_states_mass_mₑ": 17, "effective_density_of_conduction_states_at_300_K_per_cm3": 1.8e+21, "conduction_bottom_at": "Γ", "distance_to_the_next_conduction_band_of_its_spin_eV": 0.0, "distance_to_the_conduction_bottom_of_the_other_spin_eV": 0.09, "hole_mass_mₑ": 24, "hole_masses_by_direction_mₑ": {"along c": 13, "along b": 40, "along a": "over 50"}, "hole_density_of_states_mass_mₑ": 11, "effective_density_of_valence_states_at_300_K_per_cm3": 9.2e+20, "valence_top_at": "near k = (0, 0.27, 0)", "distance_to_the_next_valence_band_of_its_spin_eV": 0.0, "distance_to_the_valence_top_of_the_other_spin_eV": 0.02}, "ground_state": {"method": "r²SCAN+U", "program": "dft", "energy_above_hull_meV_per_atom": 0, "magnetic_order": "ferrimagnetic", "kind_of_order_is_decided_in_this_method": false}, "notes_on_the_results": {"notes": ["The conduction band comes within 0.02 eV of its bottom at a point near k = (0, 0.27, 0) too.", "Electrons, whose edge lies at Γ: 85 mₑ along c, 2300 along b and 4600 along a, with a harmonic mean of 240. Their band comes within 0.02 eV of that edge at a point near k = (0, 0.27, 0), where the gap counts as direct. Their density-of-states mass, that of one band with both spins which would hold as many carriers as all their valleys do, is 17.1 mₑ. At the edge's own wavevector, the next band of its spin lies 0.03 eV higher. Among the states within 0.1 eV of the edge, that vertical distance falls to zero. The other spin's edge lies about 0.09 eV higher.", "Holes, whose edge lies at a point near k = (0, 0.27, 0): 12.8 mₑ along c, 40.1 along b and 52 along a, with a harmonic mean of 24.5. Their density-of-states mass, that of one band with both spins which would hold as many carriers as all their valleys do, is 11.1 mₑ. At the edge's own wavevector, the next band of its spin lies 0.23 eV lower. Among the states within 0.1 eV of the edge, that vertical distance falls to zero. The other spin's edge lies about 0.02 eV lower.", "HSE06 puts the conduction bottom at zone-boundary point k = (0.5, 0.5, 0), so the electrons' masses may differ from these.", "HSE06 puts the valence top at zone-boundary point k = (1, 0, 0), so the holes' masses may differ from these.", "The remaining notes are on the crystal's structure and ground state.", "The magnetic order is undecided, since the lowest states are too close to rank with confidence."], "on_the_method": {"known_error": "We have no test on magnets or on bands as narrow as its electrons' and holes', whose masses depend strongly on the functional and the U, and whose real carriers often hop as small polarons."}}, "run_times": {"this_property": ["r²SCAN+U single point with band energies, 8 runs (60 atoms, 72 k-points, spin-polarised): from 54 s (bands at 2 k-points) to 5.1 min (bands at 160 k-points) on 16 vCPUs (AMD EPYC), summing to 29 min.", "BoltzTraP2, band interpolation and Boltzmann transport (60 atoms, 21 bands, 193 irreducible k-points): 5 s on 4 vCPUs (Intel Xeon).", "Together these used 7.8 vCPU-hours."]}}